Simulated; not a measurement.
{"formula": "Sb2Se3", "space_group": "C2/m", "property": "self-trapping of a carrier as a small polaron", "of": {"carrier": "hole"}, "method": {"name": "r²SCAN+rVV10 supercell at one k-point, searched from several distortions in PBEsol, with the carrier's self-interaction avoided by taking its energy from an orbital of the distorted, neutral cell and its forces from a run with a twentieth of it, and corrected for the cell's size", "program": "VASP 6.6.1, with our DFT code for the permittivities, and pydefect 0.10.1 for the correction", "known_error": "In 34 cases in oxides and halides, of which only three were free holes, it agreed with measurement on whether a carrier traps itself."}, "notes": ["Only a few of the crystal's bonds and sites were distorted, so a trap elsewhere isn't ruled out.", "The values leave out spin–orbit coupling.", "The remaining notes are on the crystal's structure and ground state.", "Without spin–orbit coupling, a narrow gap in r²SCAN+rVV10 of a compound of Sb, Te, Hg or Tl can be too wide as well as too narrow."], "caution": "The crystal's structure or ground state is in some doubt; see the notes after the results.", "values": {"trapping_energy_eV": 0.0}, "structure": {"cell": {"a": 14.096, "b": 4, "c": 9.913, "beta": 96.68}, "sites": [["Sb", "4i", 0.1142, 0, 0.4524], ["Sb", "4i", 0.3044, 0, 0.8632], ["Se", "4i", 0.1245, 0, 0.9616], ["Se", "4i", 0.2761, 0, 0.3452], ["Se", "4i", 0.4689, 0, 0.7088]], "relaxed_in": "r²SCAN+rVV10", "starting_structure": "a guess, made by putting other elements into another crystal's structure, and relaxing or resizing it with learned potentials"}, "ground_state": {"method": "r²SCAN+rVV10", "program": "our DFT code", "energy_above_hull_meV_per_atom": 16, "magnetic_order": "none"}, "notes_on_the_results": {"notes": ["The supercell has 50 atoms, and its images lie 9.9 Å apart. In that cell, at one mean-value k-point, away from Γ, VASP relaxed six starting distortions with PBEsol, in which none bound the hole, and then the likeliest of them with r²SCAN+rVV10. In r²SCAN+rVV10, at that k-point, the undistorted cell's highest filled orbital is 76% on Se and 24% on Sb, counting only what lies within spheres about the atoms.", "No self-trapped hole was found. Held on and around one Sb (one with 6 Se neighbours), it costs 0.20 eV more than a free hole at the valence-band top, and is on the verge of spreading out. So the trapping energy is given as 0. A large polaron, wider than the cell, isn't ruled out.", "A starting distortion around a single atom was calculated for Se and Sb. A lower state may have been missed, since the starting structures covered two of the three sites of Se.", "The remaining notes are on the crystal's structure and ground state.", "The crystal lies 16 meV per atom above another structure of this formula, a measured one (COD 1537807) in space group Pnma, whose strongest bonds, judged by their lengths, form chains."]}, "run_times": {"this_property": ["Our DFT code, r²SCAN single point, 2 runs (10 atoms): 9 s (40 k-points) and 14 s (144 k-points) on 4 vCPUs (AMD EPYC).", "Our DFT code, r²SCAN single point with band energies (10 atoms, 96 k-points, bands at 141 k-points): 16 s on 16 vCPUs (AMD EPYC).", "Our DFT code, r²SCAN single point with band energies, 3 runs (10 atoms, 96 k-points): from 12 s (bands at 10 k-points) to 18 s (bands at 39 k-points) on 4 vCPUs (AMD EPYC), summing to 47 s.", "Our DFT code, r²SCAN DFPT Γ-point phonons, permittivity and Born charges with their ground state (10 atoms, 144 k-points, further k-points of its own for the field's response): 2.8 min on 16 vCPUs (AMD EPYC).", "pydefect, finite-size charge corrections: 7 s on 4 vCPUs (Intel Xeon)."]}}